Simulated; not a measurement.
{"formula": "Li3Ra2TaN4", "space_group": "C2/c", "property": "relaxed structure and formation energy", "method": {"name": "r²SCAN", "program": "dft", "known_error": "On compounds other than oxides and halides in our tests, it missed measured formation enthalpies by 0.06 eV per atom and volumes by 1.6% on average."}, "notes": ["A learned potential took the relaxation's first steps, and DFT finished it. No distortion of lower symmetry was looked for, except any that an order of spins or orbitals brings, so the crystal may be unstable against one.", "The values with spin–orbit coupling rest on a further run, with no atom moved. All the others leave it out.", "The hull is built from a list of measured and predicted phases of these elements, in the same method. Most of those were relaxed by a learned potential and then loosely by DFT, which in a few left the potential's cell as it was.", "In our tests the cohesive energies of 22 transition metals missed by 0.4 eV per atom on average, and a compound carries its elements' errors in proportion.", "A label such as Li1 counts that element's sites, in the structure's order.", "The formation energy is relative to bcc Li, bcc Ra, bcc Ta and N₂ molecules.", "Our list of phases has no other structure of this formula, so none was compared.", "Nearly all the compounds of Ra from which the hull is built are copies of like elements' compounds, so a missing competing phase is likelier than usual.", "Radium has no stable isotope, so this crystal is radioactive.", "The gap in r²SCAN is typically 20 to 30% too narrow, by our tests."], "structure": {"cell": {"a": 11.425, "b": 5.733, "c": 11.22, "beta": 117.93}, "sites": [["Li", "4e", 0, 0.0927, 0.25], ["Li", "8f", 0.1804, 0.2217, 0.5467], ["Ra", "8f", 0.1519, 0.2708, 0.1105], ["Ta", "4e", 0, 0.6171, 0.25], ["N", "8f", 0.0745, 0.1812, 0.6614], ["N", "8f", 0.1362, 0.4119, 0.3814]], "relaxed_in": "r²SCAN", "before_relaxation": {"source": "a guess, made by putting other elements into another crystal's structure, with its cell estimated from like compounds, by learned potentials and a fit to DFT's volumes", "space_group": "C2/c", "cell": {"a": 11.543, "b": 5.752, "c": 11.312, "beta": 118.69}, "sites": [["Li", "4e", 0, 0.0972, 0.25], ["Li", "8f", 0.1808, 0.2279, 0.5448], ["Ra", "8f", 0.1525, 0.263, 0.1082], ["Ta", "4e", 0, 0.6169, 0.25], ["N", "8f", 0.0741, 0.1849, 0.6605], ["N", "8f", 0.1378, 0.4116, 0.3798]]}}, "values": {"formation_energy_eV_per_atom": -0.936, "energy_above_hull_meV_per_atom": 11, "cohesive_energy_eV_per_atom": 4.41, "band_gap_eV": 2.68, "gap_is_direct": false, "least_direct_gap_eV": 2.7, "density_g_per_cm3": 7.26, "volume_Å3_per_atom": 16.23, "magnetic_order": "none", "formation_energy_with_spin_orbit_eV_per_atom": -0.937, "band_gap_with_spin_orbit_eV": 2.67, "least_direct_gap_with_spin_orbit_eV": 2.67, "dimensions_of_bonding": 3, "is_polar": false, "nearest_neighbours_Å": {"Ta–N": 1.96, "Li–N": 2.0, "Ra–N": 2.88}, "neighbours": {"Li1": "4 N (2 at 2.23 and 2 at 2.41 Å) [LiN₄, with angles of 81, 90 and 122°]", "Li2": "3 N (1 at 2.00, 1 at 2.01 and 1 at 2.15 Å) [LiN₃ trigonal plane]", "Ra": "8 N at 2.88 to 3.43 Å and 5 Li at 2.97 to 3.40 Å", "Ta": "4 N at 1.96 Å [TaN₄ tetrahedron]", "N1": "1 Ta at 1.96 Å, 2 Li at 2.15 and 2.23 Å and 4 Ra (1 at 2.88, 2 at 2.98 and 1 at 3.38 Å)", "N2": "1 Ta at 1.96 Å, 3 Li (1 at 2.00, 1 at 2.01 and 1 at 2.41 Å) and 3 Ra (1 at 3.09, 1 at 3.15 and 1 at 3.23 Å)"}, "shortest_distances_of_other_pairs_Å": {"Li–Li": 2.3, "Li–Ta": 2.73, "Ra–Ta": 3.46}, "lowest_mixture_of_other_formulas": [{"formula": "Li7TaN4", "space_group": "Pa-3", "share_of_atoms": 0.514, "formation_energy_eV_per_atom": -0.936, "structure_is_from": "the Materials Project"}, {"formula": "Ra2TaN3", "space_group": "C2/c", "share_of_atoms": 0.343, "formation_energy_eV_per_atom": -1.186, "structure_is_by_analogy": true}, {"formula": "Ra2N", "space_group": "R-3m", "share_of_atoms": 0.114, "formation_energy_eV_per_atom": -0.375, "structure_is_by_analogy": true}, {"formula": "RaN2", "space_group": "C2/c", "share_of_atoms": 0.029, "formation_energy_eV_per_atom": -0.538, "structure_is_by_analogy": true}], "energy_above_that_mixture_meV_per_atom": 11}, "notes_on_the_results": {"notes": ["Through its 4 N, Li1 shares faces with 2 Ra, edges with 2 Ta, and corners with 6 Li (Li–N–Li 88 to 141°) and 10 Ra. Through its 3 N, Li2 shares edges with 1 Li and 4 Ra, and corners with 3 Li (Li–N–Li 88 to 141°), 4 Ra and 3 Ta. Through its 8 N, Ra shares faces with 1 Li, 3 Ra and 1 Ta, edges with 4 Li, 3 Ra and 2 Ta, and corners with 9 Li, 8 Ra and 1 Ta. Through its 4 N, Ta shares faces with 2 Ra, edges with 2 Li and 4 Ra, and corners with 6 Li and 2 Ra.", "The relaxed crystal is itself among the listed phases, one built by analogy with a form of Li₃Ba₂TaN₄.", "No moments survive from a start with parallel spins.", "The band gap is indirect, from the zone-boundary point k = (0.5, 0.5, −0.5) to Γ. The least direct gap lies at Γ. Here k is in the reciprocal axes of the conventional cell."]}, "run_times": {"relaxation_and_ground_state": ["The learned potential PET-MAD, first guess at the structure, which DFT may not use (20 atoms): 9 s on 4 vCPUs (Intel Xeon).", "r²SCAN single point, 2 runs (20 atoms): 19 s (25 k-points) and 71 s (30 k-points, spin-polarised) on 4 vCPUs (Intel Xeon).", "r²SCAN single point (20 atoms, 128 k-points): 13 s on 16 vCPUs (Intel Xeon).", "r²SCAN relaxation (20 atoms, 30 k-points, 10 steps): 51 s on 16 vCPUs (Intel Xeon).", "r²SCAN single point with band energies, 2 runs (20 atoms, 30 k-points): 16 s (bands at 77 k-points) and 20 s (bands at 35 k-points) on 16 vCPUs (Intel Xeon).", "r²SCAN single point with band energies, 2 runs (20 atoms, 30 k-points, bands at 15 k-points): 28 to 31 s each on 4 vCPUs (Intel Xeon).", "r²SCAN+SOC single point with band energies (20 atoms, 25 k-points, bands at 11 k-points): 73 s on 16 vCPUs (Intel Xeon).", "Together these used 57 vCPU-minutes."]}}